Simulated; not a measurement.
{"formula": "Au8Zn2Si", "space_group": "Cm", "property": "relaxed structure and formation energy", "method": {"name": "r²SCAN", "program": "dft", "known_error": "On alloys and other crystals with few anions or none in our tests, it missed measured formation enthalpies by 0.05 eV per atom and volumes by 1.5% on average. Its competing phases and elements may have used any of our builds. Put on one zero, their energies agreed within 0.13 meV per atom in nine of ten, but about one magnetic run in fifty ended in another state."}, "notes": ["A learned potential took the relaxation's first steps, and DFT finished it. No distortion of lower symmetry was looked for, except any that an order of spins or orbitals brings, so the crystal may be unstable against one.", "The values with spin–orbit coupling rest on a further run, with no atom moved. All the others leave it out.", "The hull is built from a list of measured and predicted phases of these elements, in the same method. Most of those were relaxed by a learned potential and then loosely by DFT, which in a few left the potential's cell as it was.", "In our tests the cohesive energies of 22 transition metals missed by 0.4 eV per atom on average, and a compound carries its elements' errors in proportion.", "The states at the Fermi level are averaged over about 0.1 eV.", "A label such as Au1 counts that element's sites, in the structure's order.", "The formation energy is relative to fcc Au, hcp Zn and diamond Si.", "Our list of phases has no other structure of this formula, so none was compared."], "structure": {"cell": {"a": 7.15, "b": 12.816, "c": 4.631, "beta": 115.24}, "sites": [["Au", "2a", 0, 0, 0], ["Au", "2a", 0.4912, 0, 0.4407], ["Au", "4b", 0.1141, 0.3711, 0.0308], ["Au", "4b", 0.1876, 0.1094, 0.5819], ["Au", "4b", 0.3626, 0.3038, 0.6915], ["Zn", "4b", 0.299, 0.1888, 0.1602], ["Si", "2a", 0.8449, 0, 0.4176]], "relaxed_in": "r²SCAN", "before_relaxation": {"source": "a calculated one from the Alexandria database", "space_group": "Cm", "cell": {"a": 7.178, "b": 13.012, "c": 4.732, "beta": 116.53}, "sites": [["Au", "2a", 0, 0, 0], ["Au", "2a", 0.4866, 0, 0.4299], ["Au", "4b", 0.1163, 0.3717, 0.0222], ["Au", "4b", 0.182, 0.1101, 0.578], ["Au", "4b", 0.3576, 0.3045, 0.6924], ["Zn", "4b", 0.3037, 0.1886, 0.1659], ["Si", "2a", 0.8418, 0, 0.4194]]}}, "values": {"formation_energy_eV_per_atom": -0.07, "energy_above_hull_meV_per_atom": 43, "cohesive_energy_eV_per_atom": 3.25, "band_gap_eV": 0.0, "states_at_fermi_level_per_eV_per_atom": 0.22, "unenhanced_sommerfeld_coefficient_mJ_per_K2_per_mol_of_atoms": 0.51, "density_g_per_cm3": 15.01, "volume_Å3_per_atom": 17.45, "magnetic_order": "none", "formation_energy_with_spin_orbit_eV_per_atom": -0.077, "band_gap_with_spin_orbit_eV": 0.0, "states_at_fermi_level_with_spin_orbit_per_eV_per_atom": 0.22, "dimensions_of_bonding": 3, "is_polar": true, "nearest_neighbours_Å": {"Au–Si": 2.44, "Au–Zn": 2.61}, "neighbours": {"Au1": "2 Si at 2.44 and 2.61 Å, 9 Au at 2.82 to 3.27 Å and 2 Zn at 3.10 Å", "Au2 and Au4": "1 Si at 2.58 to 2.64 Å, 2 Zn at 2.61 to 2.81 Å and 7 Au at 2.74 to 3.22 Å", "Au3": "1 Si at 2.48 Å, 2 Zn at 2.63 and 2.68 Å and 6 Au at 2.88 to 2.99 Å", "Au5": "3 Zn (1 at 2.73, 1 at 2.82 and 1 at 2.95 Å), 6 Au at 2.74 to 2.96 Å and 1 Si at 2.79 Å", "Zn": "9 Au at 2.61 to 3.10 Å", "Si": "9 Au at 2.44 to 2.79 Å"}, "shortest_distances_of_other_pairs_Å": {"Zn–Zn": 3.9}, "lowest_mixture_of_other_formulas": [{"formula": "Au3Zn", "space_group": "Cmce", "share_of_atoms": 0.727, "formation_energy_eV_per_atom": -0.149, "structure_is_from": "the Materials Project"}, {"formula": "Au4Si", "space_group": "I-42m", "share_of_atoms": 0.227, "formation_energy_eV_per_atom": -0.019, "structure_is_from": "OQMD"}, {"formula": "Si", "share_of_atoms": 0.045}], "energy_above_that_mixture_meV_per_atom": 43}, "notes_on_the_results": {"notes": ["No lower state came from starting with parallel spins."]}, "run_times": {"relaxation_and_ground_state": ["The learned potential PET-MAD, first guess at the structure, which DFT may not use (11 atoms): 16 s on 4 vCPUs (Intel Xeon).", "r²SCAN single point, 2 runs (11 atoms): 28 s (48 k-points, spin-polarised) and 34 s (160 k-points, light settings) on 4 vCPUs (Intel Xeon).", "r²SCAN single point, 3 runs (11 atoms): from 18 s (160 k-points, spin-polarised, light settings) to 36 s (539 k-points) on 16 vCPUs (Intel Xeon), summing to 79 s.", "r²SCAN relaxation, 2 runs (11 atoms): 56 s (192 k-points, 6 steps) and 79 s (539 k-points, 5 steps) on 16 vCPUs (Intel Xeon).", "r²SCAN single point with band energies (11 atoms, 275 k-points, bands at 350 k-points): 94 s on 16 vCPUs (Intel Xeon).", "r²SCAN single point with density of states (11 atoms, 112 k-points, 896-point k-mesh for the density of states): 33 s on 16 vCPUs (Intel Xeon).", "r²SCAN+SOC single point with density of states (11 atoms, 112 k-points, 896-point k-mesh for the density of states): 2.2 min on 16 vCPUs (Intel Xeon).", "Together these used 2.2 vCPU-hours."]}}